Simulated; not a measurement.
{"formula": "Rh8Sn", "space_group": "I4/mmm", "property": "Mössbauer parameters", "of": {"nucleus": "119Sn"}, "method": {"name": "r²SCAN", "program": "dft", "known_error": "In our tests its isomer shifts missed 27 measured ones by 0.12 mm/s on average, and its splittings were typically a quarter off, and too large for tin(II)."}, "notes": ["The parameters are for atoms at rest. Velocities are for the γ ray of 23.87 keV. The splitting has the sign of eQVzz, for the excited level's tabulated quadrupole moment Q of −132 mb (Stone, IAEA, INDC(NDS)-0833, 2021).", "The hyperfine field rests on the calculated magnetic order, leaves out its orbital and dipolar parts, and isn't given as a value. At Sb in Pd₂MnSb it was 15% too large (Phys. Rev. C 13, OSTI 7362589).", "The isomer shift is against CaSnO₃ or SnO₂, from the density at the nucleus by a straight line that is fitted to the measured shifts of 27 sites. How well it ranks similar crystals hasn't been tested.", "Spin–orbit coupling is left out, which can move the gradients at and beside Sn. In our tests it moved some heavy elements' by next to nothing, and Bi's in Bi₂Se₃ by over half.", "The gradients are those of the magnetic state, whose order, uneven filling of the orbitals or slight distortion can give a site a gradient or an asymmetry that the structure's symmetry forbids."], "caution": "The crystal's structure or ground state is in some doubt; see the notes after the results.", "structure": {"cell": {"a": 8.181, "c": 3.866}, "sites": [["Rh", "8h", 0.3283, 0.3283, 0], ["Rh", "8i", 0.3368, 0, 0], ["Sn", "2a", 0, 0, 0]], "relaxed_in": "r²SCAN", "starting_structure": "a calculated one from the Alexandria database"}, "values": {"sites": {"Sn": {"isomer_shift_mm_per_s": 1.23, "quadrupole_splitting_mm_per_s": -0.16, "Vzz_1e21_V_per_m2": 1.94, "asymmetry": 0, "Vzz_axis": "along c", "contact_hyperfine_field_T": null}}}, "ground_state": {"method": "r²SCAN", "program": "dft", "energy_above_hull_meV_per_atom": 56, "magnetic_order": "ferromagnetic", "kind_of_order_is_decided_in_this_method": false}, "notes_on_the_results": {"notes": ["At Sn the calculation gives a contact hyperfine field of −10.0 T, counted as positive along the crystal's net spin moment.", "By Löwdin's projections, Sn's valence shell holds 1.27 s and 2.76 p electrons, of which the p orbital along the axis of Vzz holds 0.90 electrons, and the two across it 0.93 each on average. These counts move charge from anions to cations, so they compare only between sites with like neighbours, and to about 0.03 electron. In our tests an imbalance of under 0.2 electron followed the gradient poorly. In a few test crystals an s electron was worth about +3.6 mm/s of shift, and a p electron −0.4.", "The remaining notes are on the crystal's structure and ground state.", "The magnetic order is undecided, since the lowest states are too close to rank with confidence. DFT often gives a metal weak moments that the real one lacks, so this one's may not be real."]}, "run_times": {"this_property": ["r²SCAN single point with electric field gradients, 2 runs (9 atoms, spin-polarised): 81 s (1,536 k-points) and 92 s (3,000 k-points) on 16 vCPUs (Intel Xeon).", "r²SCAN single point (9 atoms, 648 k-points, spin-polarised): 2.2 min on 4 vCPUs (Intel Xeon).", "Together these used 55 vCPU-minutes."]}}